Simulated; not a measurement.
{"formula": "Ca3MgAg", "space_group": "P2_1/m", "property": "orbital make-up of the electronic states", "method": {"name": "r²SCAN, with Löwdin's projections of the states", "program": "our DFT code", "known_error": "In our tests on 61 crystals, our DFT code and VASP agreed within 0.05 eV on a centre and 1 point on a share nine times in ten, but another choice of orbitals often changes a share by 10 to 60% of itself, and typically moves a centre by 0.1 eV, or by 0.3 for an early metal's d and 0.7 for a metal's p."}, "notes": ["Our DFT code projects the states on free atoms' orbitals, made orthogonal by Löwdin's method, and our own script averages over energy, so counts and shares are approximate.", "A shell's centre is the mean energy of the middle 80% of its filled states, over all its element's atoms, and its marks are the means around their 10% and 90% points. Its count includes its share of the bonds, so a formally empty shell has one too.", "Energies are from the Fermi level, and states are counted down to −12 eV. A shell may have gaps between its marks, so its centre is a mean and needn't be a level. Weight in a distant band can pull a mark far out, and the centre too.", "Densities of states are of both spins, and are converged to about 5%, except beside narrow peaks and in dips. Those at the Fermi level are averaged over about 0.1 eV, so beside a steep edge they take in its tail.", "The empty d shell of Ca is projected on for the shares, and not for the counts.", "The d shell of Ca is wide enough to take in part of the neighbours' states, so its weight at the Fermi level can be too high."], "caution": "Some of these results are doubtful; see the notes after them.", "values": {"filled_shells": {"Ag 4d": {"electrons_per_atom": 9.9, "centre_eV": -5.09, "lower_mark_eV": -5.7, "upper_mark_eV": -4.5}}, "states_at_the_fermi_level_per_eV_per_atom": 0.73, "mean_states_per_eV_per_atom_in_ranges_from_the_fermi_level": {"−1.5 to 0 eV": 0.55, "−0.3 to 0 eV": 0.69, "0 to 0.3 eV": 0.78, "0 to 1.5 eV": 0.92}, "shares_at_the_fermi_level_percent": {"Ca 3d": 53, "Ag 4d": 1, "the rest": 46}, "states_at_the_fermi_level_per_eV_per_atom_of_its_element": {"Ca 3d": 0.65, "Ag 4d": 0.022}}, "structure": {"cell": {"a": 8.006, "b": 4.906, "c": 8.918, "beta": 111.48}, "sites": [["Ca", "2e", 0.0535, 0.25, 0.2357], ["Ca", "2e", 0.3163, 0.25, 0.9312], ["Ca", "2e", 0.6454, 0.25, 0.4016], ["Mg", "2e", 0.6831, 0.25, 0.8118], ["Ag", "2e", 0.0591, 0.25, 0.5855]], "relaxed_in": "r²SCAN", "starting_structure": "a calculated one from the Alexandria database"}, "ground_state": {"method": "r²SCAN", "program": "our DFT code", "energy_above_hull_meV_per_atom": 69, "magnetic_order": "none"}, "notes_on_the_results": {"notes": ["Within 1.5 eV of the Fermi level the density of states, per eV and atom and averaged over about 0.1 eV, is highest (1.10) at the upper end of that range. Within 1.5 eV of the Fermi level it is lowest (0.38) at −1.25 eV.", "The rest of the states lies in shells that aren't named, such as most elements' outer s, or in no orbital, as between the atoms. At the Fermi level it is so large that the named shells are a poor description. Most metals' empty p shells aren't projected on, so their neighbours' counts and shares take in part of that weight."]}, "run_times": {"this_property": ["Our DFT code, r²SCAN single point with density of states, 2 runs (10 atoms, 175 k-points, 1,008-point k-mesh for the density of states): 32 to 48 s each on 16 vCPUs (AMD EPYC).", "Of these, the runs added for the analysis of the shells (methods run: r²SCAN) used 8.5 vCPU-minutes.", "Of these, the runs added for the analysis of the Fermi level (methods run: r²SCAN) used 13 vCPU-minutes.", "A calculation may also rest on runs that weren't added for it."]}}